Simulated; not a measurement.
{"material": "amorphous In₅₇Zn₄₃ oxide", "family": "amorphous oxide semiconductors", "design": {"base": "In", "second": "Zn", "second_percent": 43, "third": null, "third_percent": 0, "fourth": null, "fourth_percent": 0}, "nominal_atomic_percent": {"In": 24.95, "O": 56.24, "Zn": 18.82}, "method": "One cell of this glass, which learned potentials quenched from the melt and DFT then relaxed. One cell's values scatter about the glass's. Springs kept the hot anions from pairing. So fast a quench leaves more disorder than a real glass has, and the composition may really crystallise or unmix. VASP then calculated the cells in r²SCAN+rVV10 at one k-point, without spin. A cell counts as relaxed if no force is over 0.15 eV/Å. A learned potential proposes how the ions follow a strain or a field, and directions in which it slides are pinned. That can leave one cell's modulus a fifth too high. The moduli are Voigt's averages, an upper bound. Neighbours are counted within 1.32 times the cation's usual distance to its three nearest anions, and their means are over the cations. The mean bond length averages each kind of bond's median. The formation energy is from the elements' crystals and molecules, whose runs had their own cutoff and k-meshes, with no correction. The electrons' responses are plain r²SCAN's. ε∞ is from our DFT code, by perturbation theory on a 3×3×3 mesh, with the cells as VASP had relaxed them. The ions' part of κ is VASP's, with Born charges from a finite field at one k-point. The spectrum is VASP's, of independent electrons on a 3×3×3 mesh, with the empty bands raised by HSE06's shift. Tauc's line is fitted where α is 30,000 to 200,000 per cm, and no gap is given where it ends well below the cells' lowest transitions. The index is at 633 nm, from our DFT code's ε∞, with that spectrum's dispersion.", "check_against_measurements": {"summary": "Against measurements on dense films and bulk glasses of oxides and oxynitrides, this method's mean error, and its root-mean-square error in a change, were: density 1% low and 5% (45 cases); Young's modulus 18% low and 21% (29 cases); index 1% high and 3% (34 cases); dielectric constant κ 3% low and 37% (76 cases); Tauc gap 13% low and 23% (31 cases, and 1 with no value). Over amorphous materials of all sorts, they were 1% high and 2% for 50 bond lengths, and 1% high and 13% for 53 coordination numbers. No formation energy or thermal conductivity was compared. Those cases had ε∞ from VASP's finite field at one k-point, so the index and κ with our DFT code's ε∞ haven't been compared with measurements.", "properties": {"density": {"bar": "met", "least_change_taken_as_resolved": "12%"}, "Young's modulus": {"bar": "missed, with an error in a change of 21% (23% among films), against a bar of 11% and 64% for predicting no change", "least_change_taken_as_resolved": "26%"}, "refractive index": {"bar": "missed, with an error in a change of 4.1% among films, against a bar of 3.5% and 19% for predicting no change", "least_change_taken_as_resolved": "7%"}, "dielectric constant κ": {"bar": "missed, with an error in a change of 37% (45% among films), against a bar of 15% and 90% for predicting no change", "least_change_taken_as_resolved": "57%"}, "mean bond length": {"bar": "missed, with an error in a change of 2.7% among films, against a bar of 2% and 22% for predicting no change", "least_change_taken_as_resolved": "4%"}, "mean coordination number": {"bar": "missed, with an error in a change of 13% (15% among films), against a bar of 10% and 69% for predicting no change", "least_change_taken_as_resolved": "17%"}}}, "atoms_in_the_cell": {"In": 24, "O": 54, "Zn": 18}, "density_g_per_cm3": 6.347, "youngs_modulus_gpa": 85.712, "mean_coordination": 5.024, "mean_bond_length_angstrom": 2.102, "formation_energy_ev_per_atom": -1.672, "static_dielectric_constant": 16.33, "refractive_index": 2.204, "bulk_modulus_gpa": 100.869, "shear_modulus_gpa": 31.549, "electronic_dielectric_constant": 4.487, "hse06_gap_between_levels_at_gamma_ev": 2.071, "failures": [], "structure_from_the_learned_potential": {"cubic_cell_side_angstrom": 10.811, "positions_angstrom": {"In": [[7.075, 7.972, 5.147], [9.09, 4.685, 1.791], [2.876, 10.574, 8.333], [4.719, 2.862, 5.898], [8.267, 1.166, 7.246], [6.167, 3.621, 10.53], [1.576, 6.748, 2.316], [1.228, 7.039, 7.944], [0.001, 10.029, 6.968], [8.778, 9.975, 10.051], [1.313, 9.754, 3.556], [1.832, 4.957, 5.425], [3.53, 7.445, 10.757], [4.557, 5.99, 7.693], [5.821, 8.865, 8.326], [9.004, 2.836, 4.564], [9.226, 8.53, 2.12], [3.732, 1.55, 3.234], [6.994, 4.109, 7.59], [8.363, 6.942, 7.95], [6.188, 4.909, 3.914], [6.601, 6.74, 0.138], [5.552, 10.407, 0.621], [9.071, 1.281, 1.623]], "O": [[9.248, 10.442, 8.171], [1.238, 9.042, 8.539], [0.177, 5.415, 0.959], [8.472, 6.686, 1.199], [6.512, 10.7, 7.472], [5.588, 9.378, 4.683], [1.881, 4.965, 3.414], [4.131, 1.493, 7.629], [5.263, 8.236, 1.109], [5.025, 1.799, 10.741], [1.932, 3.143, 9.728], [10.148, 2.901, 2.592], [7.319, 5.254, 9.484], [10.758, 7.633, 3.288], [8.138, 3.166, 0.669], [9.784, 0.738, 5.692], [2.973, 5.742, 1.069], [0.313, 6.033, 6.325], [7.564, 8.275, 9.509], [8.457, 5.246, 6.75], [2.964, 6.529, 6.453], [9.947, 2.803, 8.211], [7.632, 10.516, 0.881], [5.04, 1.181, 4.845], [2.871, 8.258, 3.624], [6.309, 7.283, 7.036], [9.884, 1.054, 10.517], [7.18, 2.345, 8.873], [5.963, 6.89, 3.762], [7.968, 1.254, 3.435], [3.901, 9.272, 7.032], [7.451, 2.625, 6.044], [5.757, 4.99, 1.251], [10.207, 6.493, 8.849], [10.344, 10.415, 2.631], [10.143, 8.737, 0.222], [2.016, 8.4, 0.962], [4.678, 10.11, 9.586], [2.76, 2.731, 1.781], [8.183, 4.564, 3.656], [5.553, 4.739, 6.063], [5.038, 7.15, 9.401], [8.011, 9.158, 3.627], [1.951, 0.893, 4.14], [4.608, 3.57, 3.666], [2.51, 6.154, 9.256], [8.933, 8.163, 6.221], [4.793, 10.769, 2.448], [1.278, 0.858, 7.422], [0.067, 3.417, 5.409], [2.702, 3.342, 6.337], [4.902, 4.107, 8.624], [1.009, 8.934, 5.544], [1.96, 0.418, 10.154]], "Zn": [[5.583, 1.142, 8.857], [0.568, 1.699, 9.168], [1.138, 3.346, 2.623], [5.04, 10.584, 6.129], [10.387, 7.442, 5.182], [1.714, 4.879, 10.54], [3.944, 4.444, 2.043], [10.03, 6.776, 10.675], [9.128, 10.581, 4.24], [8.96, 2.764, 9.806], [3.03, 8.296, 5.587], [6.406, 0.081, 3.672], [3.035, 1.87, 0.061], [1.052, 9.574, 10.589], [3.177, 3.143, 8.288], [4.809, 8.38, 3.072], [1.203, 1.854, 5.753], [10.124, 4.36, 7.049]]}}, "structure_relaxed_by_dft": {"cubic_cell_side_angstrom": 10.786, "positions_angstrom": {"In": [[7.066, 7.951, 5.149], [9.086, 4.681, 1.798], [2.86, 10.547, 8.313], [4.733, 2.858, 5.874], [8.246, 1.184, 7.238], [6.156, 3.612, 10.52], [1.575, 6.723, 2.315], [1.226, 7.03, 7.913], [10.767, 9.99, 6.935], [8.757, 9.957, 10.022], [1.317, 9.723, 3.515], [1.835, 4.942, 5.409], [3.513, 7.445, 10.724], [4.544, 5.974, 7.672], [5.809, 8.841, 8.31], [8.979, 2.827, 4.559], [9.188, 8.517, 2.102], [3.721, 1.534, 3.223], [6.981, 4.114, 7.569], [8.348, 6.92, 7.941], [6.174, 4.902, 3.869], [6.58, 6.726, 0.146], [5.538, 10.379, 0.624], [9.051, 1.278, 1.622]], "O": [[9.242, 10.447, 8.159], [1.224, 9.021, 8.521], [0.18, 5.406, 0.965], [8.449, 6.671, 1.194], [6.508, 10.672, 7.457], [5.573, 9.345, 4.689], [1.91, 4.941, 3.399], [4.121, 1.479, 7.613], [5.257, 8.218, 1.1], [5.024, 1.79, 10.735], [1.915, 3.128, 9.697], [10.116, 2.885, 2.593], [7.314, 5.252, 9.462], [10.72, 7.608, 3.263], [8.121, 3.165, 0.681], [9.754, 0.765, 5.679], [2.975, 5.744, 1.055], [0.314, 6.026, 6.296], [7.551, 8.259, 9.493], [8.433, 5.247, 6.702], [2.955, 6.508, 6.437], [9.904, 2.808, 8.17], [7.62, 10.474, 0.891], [5.019, 1.167, 4.83], [2.861, 8.222, 3.61], [6.309, 7.26, 7.024], [9.864, 1.059, 10.492], [7.168, 2.345, 8.86], [5.963, 6.882, 3.743], [7.94, 1.25, 3.428], [3.889, 9.233, 7.033], [7.391, 2.621, 6.021], [5.751, 4.979, 1.27], [10.191, 6.45, 8.819], [10.315, 10.395, 2.614], [10.116, 8.715, 0.212], [2.015, 8.401, 0.986], [4.661, 10.084, 9.568], [2.748, 2.713, 1.779], [8.173, 4.558, 3.656], [5.532, 4.749, 6.048], [5.026, 7.128, 9.378], [8.008, 9.123, 3.644], [1.932, 0.887, 4.114], [4.609, 3.545, 3.653], [2.496, 6.145, 9.234], [8.939, 8.179, 6.24], [4.771, 10.721, 2.447], [1.265, 0.844, 7.404], [0.079, 3.418, 5.37], [2.71, 3.329, 6.317], [4.894, 4.096, 8.624], [1.009, 8.924, 5.51], [1.962, 0.411, 10.138]], "Zn": [[5.574, 1.14, 8.842], [0.55, 1.683, 9.147], [1.136, 3.301, 2.663], [5.015, 10.56, 6.123], [10.35, 7.427, 5.154], [1.701, 4.86, 10.513], [3.908, 4.436, 2.051], [10.004, 6.755, 10.643], [9.115, 10.558, 4.236], [8.944, 2.781, 9.788], [3.032, 8.276, 5.569], [6.39, 0.077, 3.677], [3.029, 1.867, 0.058], [1.042, 9.559, 10.577], [3.171, 3.14, 8.264], [4.797, 8.368, 3.061], [1.196, 1.845, 5.741], [10.107, 4.372, 7.021]]}}, "run_times": ["melt and quench on the learned potential PET-MAD-S 1.6, 2 runs (98 atoms): 2,849 to 3,871 s each on 16 vCPUs (AMD EPYC).", "r²SCAN response to a field in our DFT code, 4 runs (96 to 103 atoms): 30 to 36 s each on one H100."]}